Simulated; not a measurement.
{"formula": "CrTi3S8", "space_group": "R-3m", "property": "one free layer's structure and bands, and the energy to peel it off the crystal", "method": {"name": "r²SCAN+rVV10", "program": "dft", "known_error": "Layers with moments or a Hubbard U are all but untested against measurement, and in our tests of r²SCAN+rVV10 on others its exfoliation energies lay within the wide scatter of measurements for three crystals and 35% under the one measurement for a fourth, and of gapless layers only graphene has been compared, whose work function it put 0.3 eV too low."}, "notes": ["The layer's values leave out spin–orbit coupling.", "The free layer keeps the order of spins that it has within the crystal, though the crystal as a whole is antiferromagnetic, and no other was tried.", "r²SCAN can give a metal moments that the real one lacks, so the layer's may be false, and so may the bands that it has with them.", "The shortest contact between the crystal's layers is S–S.", "The layer was relaxed with about 14 Å of vacuum between its images, keeping its symmetry, and wasn't tested for distortions or unstable vibrations. Its cell is converged to about 0.3% by its stress, with any steps made between relaxations in fixed cells.", "The space group and the ground state are the bulk crystal's, as are the sizes of the errors in the later notes, though their warnings about the method hold for the layer too.", "The remaining notes are on the crystal's structure and ground state.", "Without a U, r²SCAN+rVV10 can turn an insulating sulfide or selenide with moments into a metal, as r²SCAN did GaV₄S₈ in our tests, though most such metals had no gap in HSE06 either.", "r²SCAN+rVV10 can give a metal moments that are too large, or that the real one lacks, and can choose the wrong order."], "caution": "Some of these results are doubtful; see the notes after them.", "values": {"exfoliation_energy_meV_per_Å2": 18.6, "exfoliation_energy_meV_per_atom": 61, "exfoliation_energy_from_a_better_stacking_meV_per_Å2": 21.5, "layer_band_gap_eV": 0.0, "layer_states_at_fermi_level_per_eV_per_atom": 0.21, "layer_work_function_eV": 6.5, "layer_magnetic_order": "ferromagnetic", "layer_net_moment_μB_per_formula_unit": 2.36, "layer_thickness_between_outermost_nuclei_Å": 2.88, "layer_strain_when_freed_percent": -0.2, "layer_spacing_in_the_crystal_Å": 5.92, "shortest_contact_between_layers_Å": 3.63}, "structure": {"free_layer": {"layer_group_in_its_standard_setting": "p-3m1", "cell": {"a": 6.72, "b": 6.72, "gamma": 120.0}, "columns": ["element", "x", "y", "height_Å", "moment_within_its_sphere_μB"], "atoms": [["Cr", 0.0, 0.0, 0.0, 2.45], ["Ti", 0.0, 0.5, 0.0, 0.03], ["Ti", 0.5, 0.0, 0.0, 0.03], ["Ti", 0.5, 0.5, 0.0, 0.03], ["S", 0.3333, 0.6667, -1.44, -0.04], ["S", 0.3298, 0.1649, -1.415, -0.05], ["S", 0.8351, 0.1649, -1.415, -0.05], ["S", 0.8351, 0.6702, -1.415, -0.05], ["S", 0.1649, 0.3298, 1.415, -0.05], ["S", 0.1649, 0.8351, 1.415, -0.05], ["S", 0.6702, 0.8351, 1.415, -0.05], ["S", 0.6667, 0.3333, 1.44, -0.04]], "relaxed_in": "r²SCAN+rVV10"}, "bulk_crystal": {"cell": {"a": 6.735, "c": 17.757}, "sites": [["Cr", "3a", 0, 0, 0], ["Ti", "9e", 0.5, 0, 0], ["S", "6c", 0, 0, 0.2526], ["S", "18h", 0.165, 0.835, 0.0794]], "relaxed_in": "r²SCAN+rVV10", "starting_structure": "a calculated one from the Alexandria database"}}, "ground_state": {"method": "r²SCAN+rVV10", "program": "dft", "energy_above_hull_meV_per_atom": 56, "magnetic_order": "antiferromagnetic", "kind_of_order_is_decided_in_this_method": false}, "notes_on_the_results": {"notes": ["By an estimate from runs of rigid layers, the crystal would gain 2.9 meV/Å² by sliding its layers to another stacking.", "The remaining notes are on the crystal's structure and ground state.", "The crystal's relaxation began in space group C2/m with 12 atoms in the primitive cell, and ended within 0.03 Å of the higher symmetry of space group R-3m.", "The magnetic order is undecided, since the lowest states are too close to rank with confidence."]}, "run_times": {"this_property": ["r²SCAN+rVV10 single point, 10 runs (spin-polarised): from 7 s (12 atoms, 81 k-points, cell with vacuum) to 3.7 min (24 atoms, 486 k-points) on 16 vCPUs (AMD EPYC), summing to 21 min.", "r²SCAN+rVV10 relaxation in a fixed cell, 3 runs (12 atoms, 81 k-points, spin-polarised, cell with vacuum): from 10 s (4 steps) to 14 s (3 steps) on 16 vCPUs, summing to 37 s.", "r²SCAN+rVV10 single point with band energies (12 atoms, 81 k-points, bands at 57 k-points, spin-polarised, cell with vacuum): 20 s on 16 vCPUs (AMD EPYC).", "Together these used 5.9 vCPU-hours."]}}